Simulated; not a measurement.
{"formula": "CuSi2P3", "space_group": "Cc", "property": "point defect", "of": {"defect": "Si vacancy", "site": ["Si", "4a", 0.0054, 0.249, 0.497]}, "method": {"name": "r²SCAN supercell at one k-point, searched from several starting structures in PBEsol, corrected for its size, and set against HSE06's band edges", "program": "VASP 6.6.1, with our DFT code for the band edges and the permittivity, and pydefect 0.10.1 for the correction", "known_error": "This sort of defect wasn't checked systematically, but donors' levels deeper than 0.1 eV were 0.4 eV from measured ones on average, and anion vacancies' 0.6 eV; formation energies were 0.5 eV off for Schottky and Frenkel pairs, nearly all in halides, and a like calculation of neutral oxygen vacancies was 0.8 eV off."}, "notes": ["At a charge of −2 or above, the vacancy's holes can bond the anions around it in many ways. So further starting structures brought those anions together, or moved one towards the empty site. The most promising new structures, if any, were also relaxed in r²SCAN, and count where it finds them clearly lower. A still lower one isn't ruled out."], "caution": "Some of these results are doubtful; see the notes after them.", "structure": {"cell": {"a": 6.383, "b": 11.104, "c": 6.389, "beta": 109.06}, "sites": [["Cu", "4a", 0, 0.0859, 0], ["Si", "4a", 0.0054, 0.249, 0.497], ["Si", "4a", 0.4834, 0.0824, 0.4958], ["P", "4a", 0.1176, 0.0832, 0.3729], ["P", "4a", 0.1245, 0.2526, 0.8769], ["P", "4a", 0.1267, 0.4183, 0.374]], "relaxed_in": "r²SCAN", "starting_structure": "a calculated one from the Alexandria database"}, "values": {"host_band_gap_eV": 0.98, "stable_charges": null, "transition_levels": [{"charges": "0/-2", "above_valence_band_eV": null, "below_conduction_band_eV": null}, {"charges": "-2/-3", "above_valence_band_eV": null, "below_conduction_band_eV": null}], "formation_energy_with_fermi_level_at_valence_band_top_eV": {"0": 2.29, "-1": 3.32, "-2": null, "-3": 5.14}, "formation_energy_with_fermi_level_in_mid_gap_eV": 2.29, "growth_for_these_energies": {"favours_the_defect": "most", "chemical_potentials_from_elements_at_0_K_eV": {"Si": -0.51}, "in_equilibrium_with": ["solid Cu₂P₇ from the Materials Project", "solid CuP₂ from the Materials Project"]}, "opposite_growth": {"chemical_potentials_from_elements_at_0_K_eV": {"Si": 0.0}, "in_equilibrium_with": ["elemental Si"], "adds_to_formation_energy_eV": 0.51}, "unpaired_electrons": {"0": 0, "-2": 0, "-3": 1}}, "ground_state": {"method": "r²SCAN", "program": "our DFT code", "energy_above_hull_meV_per_atom": 0, "magnetic_order": "none"}, "notes_on_the_results": {"notes": ["Charges from +2 to −4 were calculated, in a supercell of 48 atoms whose images lie 9.8 Å apart. There, at one mean-value k-point, away from Γ, VASP relaxed 42 defect structures with PBEsol, and then, with r²SCAN, the best at each charge that the defect held. A relaxation stops, often at its first step in the second functional, once it is predicted to gain under 4 meV more in the first or 8 meV in the second, and that gain is counted. One that runs out of steps may have up to 50 meV left. The size correction (after Kumagai and Oba) uses a static permittivity of 12.4 to 13.1 by axis, from our DFT code's perturbation theory with r²SCAN. That functional gives this crystal a direct gap of only 0.52 eV, so the permittivity is a rough one, from a coarse k-mesh that avoids the points of high symmetry. Of two sites it is on the one that is lowest at a charge of −4, by 0.20 eV in PBEsol. Its other charges were started only there, and on another site its levels may differ.", "Aligned by the mean electrostatic potential, HSE06's valence-band top lies 0.39 eV below r²SCAN's, and its conduction-band bottom 0.06 eV above r²SCAN's, whose gap is 0.52 eV with the supercell's settings. Unless it is said below, a deep level stays put while those edges move, so its depth changes by that edge's shift.", "At a charge of −3 the hole has a wide orbital made of the band's own states, so that hole's energy is counted from the valence-band top, and moves with it from r²SCAN to HSE06.", "At a charge of −3, with one unpaired electron and 38% of the atoms' spin on one P and two Cu, its 4 nearest P (at first 2.21 to 2.30 Å away) move about 0.15 Å inwards. At a charge of 0, one P atom nearby moves 2.2 Å, into the empty site, and then has 3 P at 2.24 to 2.32 Å.", "At a charge of −2 it or the atoms near it can rearrange, but the best such structure that was found misses being stable by 0.14 eV where it comes nearest: one P atom nearby moves 1.8 Å, into the empty site, and then has 2 P at 2.25 Å and 1 Cu at 2.48 Å.", "The following capture's numbers are only for information, and aren't settled, since the energy of one of its two charges isn't. At a charge of −3 the defect can capture a hole from the valence-band top, which frees 0.81 eV. Its luminescence isn't settled, since with the atoms held the charge of −2 came out below its relaxed state, so these numbers are only for information. The relaxation is −0.91 eV within the cell, and −0.66 eV with the correction for its size, which would put the emission's peak at 1.47 eV. This capture is at the level (−2/−3), 0.81 eV above the valence-band top and 0.17 eV below the conduction-band bottom. That isn't among the levels above, since the state at a charge of −2 misses being stable by 0.14 eV where it comes nearest. In that state, one P atom nearby moves 1.8 Å, into the empty site, and then has 2 P at 2.25 Å and 1 Cu at 2.48 Å.", "At a charge of −2 the search missed a lower structure, that of the next charge, so its energy and levels aren't settled. With the Fermi level at the conduction-band bottom, Cu on Si's site and a distant vacancy of Cu together cost 1.1 eV less, so there this vacancy may turn into such a pair. The closed shell at a charge of −4 didn't come out stable, but may be, since in r²SCAN the size correction and the valence-band top's move to HSE06's come to over two thirds of its level's height.", "These numbers aren't settled, and are only for information. The charges that came out stable are 0 and −3. With the Fermi level at the valence-band top, the formation energy came out at 4.33 eV at a charge of −2. Counted from the valence-band top, the runs put the level (0/−3) at 0.95 eV.", "With the Fermi level at the valence-band top, the formation energy is 4.30 eV at a charge of +2, 3.82 eV at +1 and 6.25 eV at −4. By these runs those charges are never stable, and in a larger cell the defect may not keep them.", "The size correction reaches 2.2 eV, so the energy at a charge of −3 is less sure. At a charge of 0 it has in effect become P on Si's site beside a vacancy of P. No barrier to that change was calculated, so a plain vacancy may persist, with other levels. Only the nearest neighbours are listed, so longer bonds may be left out.", "The remaining notes are on the crystal's structure and ground state.", "At its size, the gap in r²SCAN is typically 20 to 40% too narrow, by our tests, and can be under half the real one."]}, "run_times": {"this_property": ["Our DFT code, r²SCAN single point (12 atoms, 36 k-points): 8 s on 4 vCPUs (AMD EPYC).", "Our DFT code, HSE06 single point with band energies (12 atoms, 80 k-points, bands at 4 k-points): 1.9 min on 16 vCPUs (AMD EPYC).", "Our DFT code, r²SCAN single point with band energies (12 atoms, 100 k-points, bands at 4 k-points): 13 s on 4 vCPUs (AMD EPYC).", "Our DFT code, r²SCAN DFPT permittivity and Born charges with their ground state (12 atoms, 36 k-points): 66 s on 16 vCPUs (AMD EPYC).", "Our DFT code, r²SCAN DFPT Γ-point phonons with their ground state (12 atoms, 36 k-points): 7.7 min on 16 vCPUs (AMD EPYC).", "pydefect, finite-size charge corrections, 40 runs: 2 to 4 s each on 4 vCPUs, summing to 85 s.", "Its runs, timed or not, include those on the perfect crystal, and any on an element, but not those behind its hull of competing phases."]}}